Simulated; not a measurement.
{"material": "amorphous SiO₂/largely crystalline HfO₂ with an oxide layer of 75% La and 25% Lu", "family": "dipole layers between amorphous silica and largely crystalline hafnia", "design": {"dopant": "Lu", "codopant": "La", "share": 75}, "added_cations_1e14_per_cm2": {"La": 5.44, "Lu": 1.81}, "method": "Learned potentials made this structure. NEP89 quenched the two films, and PET-MAD relaxed them, and then, with every mass set to 25 u, melted the middle of the stack at 5000 K, held it at 3200 K for 4.5 ps, cooled it to 1400 K in 9 ps and then to 100 K, and relaxed it. r²SCAN at 500 eV (PAW, Γ point, dipole correction) then relaxed it for up to 12 steps, towards 0.12 eV/Å. Atoms tagged 0 stayed where the potentials put them, and those tagged 2 moved as one body. The undoped stacks' and crystalline oxides' values were calculated beforehand in the DFT code, with the same PAW files. A threshold shift is the vacuum step of a blank, which is the same stack with a layer of HfO₂, less this stack's.", "check_against_measurements": "This method missed its check: for six elements, differences between mean shifts were 0.32 V off, where 0.25 was allowed and predicting no change gives 0.44. That supports a large change's direction, and not its size. The other quantities are unchecked. No measured shift was compared for Lu.", "limits": "There is no silicon channel, gate metal or fixed charge, and the layer was put at the interface by hand. The potentials have no explicit long-range electrostatics. PET-MAD's energies favour large dipoles more than r²SCAN's do, so it probably exaggerates differences between layers. The slab's free faces can set its gap. The melt's height is fixed by an assumed volume for each oxide, which the added thickness mostly repeats.", "note": "This is one small glass. Its step scatters from glass to glass by 0.6 to 1.2 V, depending on the layer, so only the mean of many is a prediction. A state's shares are as the DFT code divides it among the atoms, and another division would give other shares.", "zero_of_the_shifts": "The blank only adds HfO₂ to HfO₂, which should shift nothing, yet its vacuum step lies 0.26 ± 0.05 V from that of the stack with no layer, for an unknown cause. So the zero of these shifts is unsure by about that much, and those from the blank were mostly more negative than the measured ones.", "threshold_shift_of_all_cells_V": {"mean": -0.518, "standard_error": 0.065, "cells": 128, "mean_from_the_stack_with_no_layer": -0.254}, "r2SCAN": {"vacuum_step_hafnia_less_silica_eV": -0.888, "slab_gap_eV": 4.296, "highest_filled_state_shares": {"Si": 0.01, "O": 0.92, "Hf": 0.03, "Lu": 0.02, "La": 0.02}, "lowest_empty_state_shares": {"Si": 0.0, "O": 0.41, "Hf": 0.58, "Lu": 0.0, "La": 0.0}, "threshold_shift_V": -1.194, "largest_force_left_eV_per_angstrom": 0.114, "dopants": {"La": {"effective_coordination_number": 5.0, "oxygen_bond_angstrom": 2.402, "share_of_its_oxygens_on_Si": 0.5, "share_of_its_oxygens_on_Hf": 0.5}, "Lu": {"effective_coordination_number": 6.46, "oxygen_bond_angstrom": 2.291, "share_of_its_oxygens_on_Si": 0.43, "share_of_its_oxygens_on_Hf": 0.57}}, "Si_O_Si_bridges": 42, "oxygens_on_one_Si": 12, "O_O_bonds": 0}, "structure_from_the_learned_potentials": {"cell_angstrom": [10.5, 10.5, 29.0], "elements": "Si Si Si O O Si O Si O O O O O Si O Si O Si O O O Si O O Si O O O O O Si Si Si O Si Si O Si O O O O Si O Si O O O O O Si Si O O O Si Si O O O Si O O Si O O O O O O O O Hf O O O Hf O O O O O O O O O O O Hf Hf O O O O Hf O Hf Hf Hf Hf Hf O O O O Hf O Hf O Hf Hf O O O O Hf O O Hf O Hf Hf Hf O O Hf Hf O Hf Hf O O O O Hf O O O O O O O O O Lu O La O La O Lu La O O La La O O O O O La O O", "tags": "10000010011110101010001000001111110011000001101000111111111011110110100012221221221222211111122111212121121212221121112221122111221221211122122111111111111111111111", "positions_angstrom": [[4.362, 6.251, 12.719], [4.351, 6.326, 8.631], [2.448, 8.462, 7.782], [2.838, 4.144, 5.942], [7.627, 9.33, 5.084], [5.653, 1.527, 7.531], [5.172, 0.744, 8.839], [7.677, 0.293, 5.778], [6.146, 0.677, 6.212], [3.077, 5.352, 12.232], [9.709, 7.311, 15.325], [3.052, 5.889, 9.669], [5.335, 6.978, 11.543], [7.079, 5.138, 5.884], [9.431, 10.258, 11.766], [1.261, 4.443, 6.192], [1.558, 3.95, 10.382], [0.442, 7.311, 6.132], [4.639, 9.078, 10.318], [1.574, 8.473, 6.398], [0.241, 3.421, 5.39], [9.214, 2.897, 5.707], [0.681, 4.232, 12.759], [8.537, 1.519, 5.048], [8.112, 7.9, 5.714], [5.745, 7.101, 8.472], [7.882, 7.853, 7.335], [10.353, 6.924, 7.583], [6.59, 6.534, 15.113], [1.361, 0.547, 12.296], [0.055, 7.595, 9.057], [8.708, 9.89, 10.377], [9.622, 7.904, 13.812], [0.411, 6.168, 9.852], [7.291, 6.694, 8.324], [4.309, 4.074, 6.62], [7.224, 9.172, 10.652], [0.012, 10.491, 12.974], [3.362, 9.729, 8.13], [4.557, 2.524, 6.933], [8.149, 4.062, 5.323], [8.451, 0.153, 7.196], [8.473, 1.536, 8.065], [9.514, 8.657, 9.653], [4.038, 10.329, 9.491], [7.405, 5.312, 7.476], [1.441, 8.416, 9.045], [3.285, 7.091, 7.696], [7.002, 2.208, 8.134], [9.685, 7.836, 5.28], [5.821, 8.568, 11.288], [6.681, 5.175, 14.299], [7.995, 6.35, 9.729], [3.891, 7.27, 13.872], [5.302, 5.057, 13.387], [2.859, 1.094, 12.121], [6.91, 9.567, 13.899], [8.763, 0.837, 9.552], [7.128, 0.644, 13.769], [4.376, 4.826, 8.055], [2.072, 4.088, 11.958], [5.766, 9.147, 12.792], [6.205, 9.182, 15.301], [1.619, 5.12, 9.264], [0.984, 4.418, 7.811], [8.217, 8.671, 13.665], [9.795, 6.692, 12.781], [9.368, 2.627, 7.305], [2.909, 2.729, 12.284], [7.318, 6.586, 5.15], [1.026, 5.926, 5.554], [5.529, 4.662, 5.695], [1.409, 10.062, 19.898], [3.825, 6.451, 22.13], [6.312, 1.205, 23.889], [3.825, 9.951, 22.131], [7.682, 3.542, 16.976], [6.355, 6.452, 21.932], [1.108, 6.447, 21.953], [2.234, 4.172, 19.562], [6.311, 4.703, 23.886], [3.513, 1.198, 23.95], [6.168, 9.34, 18.171], [8.752, 8.199, 23.952], [1.067, 4.698, 23.909], [6.312, 8.208, 23.882], [9.082, 2.944, 22.138], [2.308, 1.533, 19.765], [7.346, 2.677, 20.056], [4.168, 8.282, 18.548], [5.102, 7.897, 20.308], [8.266, 5.504, 17.249], [1.727, 5.904, 15.767], [6.354, 9.958, 21.928], [2.364, 6.449, 23.532], [8.867, 9.198, 17.468], [1.76, 6.185, 19.776], [9.081, 5.606, 19.064], [10.199, 1.196, 22.432], [2.561, 0.874, 17.218], [7.605, 9.95, 23.517], [7.088, 1.522, 16.62], [1.109, 9.95, 21.952], [4.866, 4.673, 20.308], [0.972, 2.248, 17.507], [2.364, 2.947, 23.532], [3.591, 8.122, 16.534], [10.196, 4.696, 22.435], [7.647, 0.779, 19.329], [7.605, 6.449, 23.519], [2.364, 9.949, 23.533], [9.081, 9.947, 22.136], [0.317, 6.54, 18.475], [4.515, 0.592, 16.172], [6.356, 2.948, 21.93], [0.619, 2.802, 19.452], [2.362, 8.264, 19.799], [9.012, 3.25, 18.722], [7.604, 2.946, 23.518], [3.512, 8.199, 23.949], [4.943, 4.701, 22.413], [3.874, 2.958, 19.602], [6.118, 6.222, 19.812], [1.109, 2.943, 21.95], [3.827, 2.95, 22.134], [8.397, 9.357, 19.344], [5.701, 0.805, 18.027], [5.646, 6.716, 17.887], [4.942, 8.202, 22.411], [4.944, 1.201, 22.412], [10.458, 4.732, 20.32], [1.068, 8.2, 23.91], [8.751, 4.696, 23.95], [10.15, 8.787, 20.182], [10.198, 8.199, 22.434], [7.581, 4.799, 20.189], [10.326, 1.134, 20.308], [7.9, 7.319, 19.358], [1.068, 1.2, 23.909], [8.754, 1.195, 23.951], [3.938, 2.438, 17.721], [9.082, 6.448, 22.14], [3.511, 4.7, 23.947], [2.059, 10.211, 15.665], [3.923, 9.356, 14.782], [9.247, 3.169, 15.861], [1.049, 8.056, 16.674], [7.965, 4.765, 13.423], [3.955, 5.871, 16.146], [3.218, 0.712, 10.562], [7.208, 7.779, 16.732], [10.367, 4.934, 14.852], [0.321, 8.985, 13.597], [3.861, 0.548, 13.261], [9.107, 5.176, 11.357], [5.541, 1.891, 14.593], [6.35, 4.013, 15.457], [3.677, 10.25, 18.515], [6.287, 3.116, 18.49], [0.949, 10.147, 17.979], [10.024, 0.91, 14.172], [9.65, 0.925, 16.342], [5.249, 1.515, 20.171], [3.17, 6.385, 18.396]]}, "structure_after_r2SCAN": {"cell_angstrom": [10.5, 10.5, 29.0], "elements": "Si Si Si O O Si O Si O O O O O Si O Si O Si O O O Si O O Si O O O O O Si Si Si O Si Si O Si O O O O Si O Si O O O O O Si Si O O O Si Si O O O Si O O Si O O O O O O O O Hf O O O Hf O O O O O O O O O O O Hf Hf O O O O Hf O Hf Hf Hf Hf Hf O O O O Hf O Hf O Hf Hf O O O O Hf O O Hf O Hf Hf Hf O O Hf Hf O Hf Hf O O O O Hf O O O O O O O O O Lu O La O La O Lu La O O La La O O O O O La O O", "tags": "10000010011110101010001000001111110011000001101000111111111011110110100012221221221222211111122111212121121212221121112221122111221221211122122111111111111111111111", "positions_angstrom": [[4.27, 6.269, 12.61], [4.351, 6.326, 8.631], [2.448, 8.462, 7.782], [2.838, 4.144, 5.942], [7.627, 9.33, 5.084], [5.653, 1.527, 7.531], [5.184, 0.74, 8.831], [7.677, 0.293, 5.778], [6.146, 0.677, 6.212], [2.974, 5.369, 12.173], [9.535, 7.362, 15.25], [3.045, 5.89, 9.657], [5.252, 6.957, 11.414], [7.079, 5.138, 5.884], [9.453, 10.227, 11.7], [1.261, 4.443, 6.192], [1.546, 3.922, 10.34], [0.442, 7.311, 6.132], [4.587, 9.106, 10.295], [1.574, 8.473, 6.398], [0.241, 3.421, 5.39], [9.214, 2.897, 5.707], [0.602, 4.215, 12.703], [8.537, 1.519, 5.048], [8.112, 7.9, 5.714], [5.745, 7.101, 8.472], [7.882, 7.853, 7.335], [10.353, 6.924, 7.583], [6.527, 6.627, 14.923], [1.38, 0.478, 12.233], [0.058, 7.583, 9.061], [8.688, 9.859, 10.344], [9.547, 7.917, 13.721], [0.416, 6.163, 9.846], [7.291, 6.694, 8.324], [4.309, 4.074, 6.62], [7.193, 9.156, 10.589], [0.01, 10.492, 12.919], [3.362, 9.729, 8.13], [4.557, 2.524, 6.933], [8.149, 4.062, 5.323], [8.451, 0.153, 7.196], [8.473, 1.536, 8.065], [9.5, 8.646, 9.61], [4.018, 10.361, 9.473], [7.405, 5.312, 7.476], [1.44, 8.412, 9.041], [3.285, 7.091, 7.696], [7.002, 2.208, 8.134], [9.685, 7.836, 5.28], [5.78, 8.544, 11.212], [6.586, 5.238, 14.171], [7.999, 6.381, 9.721], [3.827, 7.322, 13.734], [5.198, 5.074, 13.285], [2.838, 1.117, 12.059], [6.895, 9.601, 13.737], [8.745, 0.82, 9.533], [7.106, 0.664, 13.5], [4.376, 4.826, 8.055], [2.0, 4.087, 11.924], [5.706, 9.11, 12.713], [6.254, 9.277, 15.177], [1.617, 5.12, 9.263], [0.984, 4.418, 7.811], [8.157, 8.66, 13.431], [9.818, 6.699, 12.725], [9.368, 2.627, 7.305], [2.836, 2.741, 12.289], [7.318, 6.586, 5.15], [1.026, 5.926, 5.554], [5.529, 4.662, 5.695], [1.453, 10.164, 19.689], [3.841, 6.55, 21.908], [6.328, 1.304, 23.668], [3.841, 10.05, 21.91], [7.639, 3.621, 16.812], [6.37, 6.551, 21.711], [1.123, 6.546, 21.732], [2.252, 4.262, 19.367], [6.327, 4.802, 23.665], [3.529, 1.296, 23.728], [6.19, 9.419, 18.007], [8.768, 8.298, 23.731], [1.083, 4.797, 23.688], [6.328, 8.307, 23.661], [9.098, 3.043, 21.916], [2.326, 1.635, 19.533], [7.397, 2.776, 19.867], [4.173, 8.366, 18.366], [5.123, 7.984, 20.104], [8.258, 5.574, 17.034], [1.687, 6.016, 15.628], [6.37, 10.057, 21.707], [2.38, 6.548, 23.311], [8.899, 9.326, 17.273], [1.756, 6.281, 19.56], [9.102, 5.698, 18.84], [10.215, 1.295, 22.211], [2.584, 0.986, 17.028], [7.621, 10.048, 23.296], [7.07, 1.616, 16.444], [1.125, 10.048, 21.73], [4.886, 4.78, 20.097], [0.99, 2.375, 17.3], [2.38, 3.046, 23.311], [3.554, 8.205, 16.378], [10.212, 4.795, 22.214], [7.665, 0.878, 19.112], [7.621, 6.548, 23.298], [2.38, 10.048, 23.312], [9.097, 10.046, 21.914], [0.328, 6.631, 18.244], [4.524, 0.671, 16.01], [6.372, 3.046, 21.708], [0.647, 2.909, 19.254], [2.373, 8.35, 19.587], [9.024, 3.341, 18.528], [7.62, 3.045, 23.297], [3.528, 8.298, 23.727], [4.959, 4.8, 22.192], [3.907, 3.071, 19.388], [6.141, 6.316, 19.602], [1.125, 3.042, 21.729], [3.843, 3.049, 21.912], [8.407, 9.451, 19.142], [5.711, 0.86, 17.866], [5.656, 6.8, 17.68], [4.958, 8.301, 22.19], [4.96, 1.3, 22.191], [10.472, 4.836, 20.104], [1.084, 8.299, 23.688], [8.767, 4.795, 23.729], [10.165, 8.874, 19.974], [10.214, 8.298, 22.213], [7.612, 4.903, 19.991], [10.347, 1.234, 20.093], [7.922, 7.409, 19.105], [1.084, 1.299, 23.688], [8.77, 1.294, 23.73], [3.936, 2.569, 17.5], [9.098, 6.547, 21.919], [3.527, 4.799, 23.726], [2.073, 10.314, 15.474], [3.962, 9.406, 14.64], [9.185, 3.24, 15.692], [1.017, 8.221, 16.432], [7.865, 4.803, 13.311], [3.926, 5.943, 16.008], [3.195, 0.796, 10.486], [7.279, 7.817, 16.555], [10.338, 5.021, 14.807], [0.262, 9.005, 13.622], [3.901, 0.585, 13.136], [9.088, 5.138, 11.342], [5.581, 1.944, 14.433], [6.256, 4.111, 15.357], [3.673, 10.337, 18.329], [6.281, 3.208, 18.342], [0.958, 10.27, 17.787], [9.983, 0.972, 14.039], [9.66, 1.027, 16.229], [5.228, 1.582, 19.968], [3.212, 6.444, 18.242]]}, "run_times": ["melt and quench of 2 cells with the learned potential PET-MAD, 64 runs (164 atoms): 2,238 to 6,788 s each on 4 vCPUs (AMD EPYC, Intel Xeon).", "r²SCAN relaxation, 128 runs (164 atoms): 142 to 1,430 s each on 16 vCPUs (AMD EPYC, Intel Xeon).", "HSE06 single point, 4 runs (164 atoms): 454 to 847 s each on 16 vCPUs (AMD EPYC, Intel Xeon)."]}